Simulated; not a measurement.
{"formula": "Na2ZnGe2Se6", "space_group": "I4/mcm", "property": "an insulator's quasiparticle gap, as photoemission measures it", "method": {"name": "G₀W₀, starting from the crystal as relaxed in r²SCAN+rVV10", "program": "dft", "settings": {"start": "r²SCAN"}, "as_run": ["G₀W₀ from r²SCAN, by the DFT code, on the structure that r²SCAN+rVV10 relaxed in the DFT code, with the screening's full dependence on frequency and without spin–orbit coupling or phonons."], "by_quantity": ["band gap, least direct gap: G₀W₀ from r²SCAN"], "in_general": "One step of many-body perturbation theory corrects a starting functional's band edges for screened exchange and correlation. Excitons, phonons and spin–orbit coupling, which usually lower absorption edges, are left out. Started from r²SCAN it averaged 0.1 eV above 24 simple solids' measured gaps, and started from HSE06 0.3, scattering by 0.2. From r²SCAN, shallow filled d levels left gaps too narrow, by 1.4 eV in CuCl and 0.5 in ZnO, probably partly because our basis is incomplete. The DFT code calculates the quasiparticle levels. Our own scripts extrapolate them in plane waves and k-points, interpolate the corrections onto the crystal's denser bands, and for heavy atoms may estimate spin–orbit coupling from its effect in r²SCAN."}, "notes": ["G₀W₀ from r²SCAN, by the DFT code, on the structure that r²SCAN+rVV10 relaxed in the DFT code, with the screening's full dependence on frequency and without spin–orbit coupling or phonons."], "caution": "Some of these results are doubtful; see the notes after them.", "values": {"band_gap_by_G₀W₀_from_r²SCAN_in_eV": 2.77, "least_direct_gap_by_G₀W₀_from_r²SCAN_in_eV": 2.94, "excess_of_the_least_direct_gap_over_the_band_gap_by_G₀W₀_from_r²SCAN_in_eV": 0.17}, "structure": {"cell": {"a": 7.745, "c": 18.72}, "sites": [["Na", "8f", 0, 0, 0.1163], ["Zn", "4b", 0, 0.5, 0.25], ["Ge", "8g", 0, 0.5, 0.0857], ["Se", "8h", 0.164, 0.664, 0], ["Se", "16l", 0.1691, 0.6691, 0.3379]], "relaxed_in": "r²SCAN+rVV10", "starting_structure": "a measured one from the Crystallography Open Database"}, "notes_on_the_results": {"notes": ["Band gap by G₀W₀: 2.77 eV, indirect, from a point near k = (0.24, 0.24, 0) to the zone-boundary point k = (0, 0, 1). The least direct gap is 2.94 eV, at the zone-boundary point k = (0, 0, 1). Here k is in the reciprocal axes of the conventional cell.", "In r²SCAN without rVV10, G₀W₀'s two edge states lie 1.66 eV apart. With bare exact exchange in place of r²SCAN's exchange and correlation they would lie 8.0 eV apart, so screening takes back 5.3 eV. The quasiparticles' weights Z are 0.77 at the top and 0.78 at the bottom.", "Convergence: 9 k-points, with the screening and the empty bands cut off at 100 eV, give an unconverged 2.73 eV. Extrapolating the mesh, from 4 and 9 points, changes that by +0.04 eV. Extrapolating the basis, by runs with harder PAW files and cutoffs of up to 260 eV on a coarser mesh, and by a remainder that is fitted to higher cutoffs in small cells, changes it by +0.01 eV. An edge lies between the mesh's points, where the correction is interpolated. The numerical error is about ±0.06 eV, mostly from the basis.", "Spin–orbit coupling narrows r²SCAN's gap by 0.02 eV."], "on_the_method": {"caveats": ["An edge lies between the mesh's points, where the correction is interpolated. The numerical error is about ±0.06 eV, mostly from the basis."], "uncertainty_of_the_calculation": {"band gap": "0.06 eV"}}}, "run_times": {"this_calculation": ["G₀W₀@r²SCAN quasiparticle energies with their ground state, 3 runs (22 atoms): from 22 s (1 k-point, 1,429 bands, 100 eV screening cutoff) to 67 s (4 k-points, 1,429 bands, 100 eV screening cutoff) on 4 vCPUs (AMD EPYC), summing to 2.5 min.", "G₀W₀@r²SCAN quasiparticle energies with their ground state, 2 runs (22 atoms): 29 s (9 k-points, 1,429 bands, 100 eV screening cutoff) and 41 s (1 k-point, 2,864 bands, 165 eV screening cutoff) on 16 vCPUs.", "G₀W₀@r²SCAN quasiparticle energies with their ground state (22 atoms, 1 k-point, 5,507 bands, 260 eV screening cutoff): 3.1 min on 60 vCPUs (AMD EPYC).", "r²SCAN+rVV10 single point with band energies (22 atoms, 3×3×3 k-mesh, bands at 2 k-points): 17 s on 4 vCPUs (AMD EPYC).", "r²SCAN single point, 2 runs (22 atoms): 15 s (3×3×3 k-mesh) and 26 s (75 k-points) on 4 vCPUs (AMD EPYC).", "r²SCAN single point with band energies, 2 runs (22 atoms, 3×3×3 k-mesh): 7 s (bands at 17 k-points) and 13 s (bands at 41 k-points) on 16 vCPUs (AMD EPYC).", "r²SCAN single point with band energies (22 atoms, 3×3×3 k-mesh, bands at 2 k-points): 12 s on 4 vCPUs (AMD EPYC).", "r²SCAN+SOC single point with band energies (22 atoms, 3×3×3 k-mesh, with a search for the band edges over many further k-points): 36 s on 16 vCPUs (Intel Xeon).", "Together these used 3.9 vCPU-hours."]}}